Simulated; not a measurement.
{"material": "ZrCu₅ on AlP(001)", "family": "metallic compounds on III–V and II–VI semiconductors", "design": {"semiconductor": "AlP", "face": "(001)", "contact": "ZrCu5"}, "name": "ZrCu₅ on AlP(001)", "semiconductor": "AlP", "semiconductor_face": "(001)", "contact": "ZrCu5", "contact_structure": "relaxed from COD 1524372", "contact_space_group": "F-43m", "spin": "none, so any magnetic order is left out", "terminating_element": null, "segregated_element": null, "method": "Periodic cells of alternating semiconductor and contact, each with two interfaces and its own orientation of the contact, which takes the strain. The learned potential PET-MAD chose each cell's endings and arrangement. Our DFT code then relaxed all but the semiconductor's middle in r²SCAN (PAW, 480 eV). A barrier joins r²SCAN's Fermi level to the bulk's HSE06 band edges through the electrostatic potential in that middle, with spin–orbit coupling in the valence edge. It and the interface energy are means of the cell's two interfaces. The interface energy is against the bulk semiconductor and the strained contact, whose strain energy is the learned potential's, at the chemical potentials given, which are in the middle of any range that is left free, and against the pure element for any added atoms. That with no reservoir has each cell at the potentials that favour it least, of those that the two crystals allow. A relaxation has settled once its forces are under 0.12 eV/Å and the next step promises under 0.03 eV, or once they are under 0.35 eV/Å and two steps have gained under 0.03 eV.", "check_against_measurements": {"summary": "This method failed its comparison with measurements on such contacts. Against 47 published barriers of cleanly laid contacts on III–V crystals, nearly all pure metals and two on an antimony-covered face, it was 0.30 eV off (root mean square), and 0.19 eV too low on average. The difference between two contacts on one crystal was 0.22 eV off, which is worse than the 0.17 eV of predicting none, though the difference between two semiconductors under one metal did beat that. These compounds, the ordered alloys and interface energies are unchecked. So these values are this method's, and aren't known to be a real contact's.", "properties": {}}, "notes": ["every interface is clean and at 0 K; the search lets the outer 3 to 4 Å of each crystal mix, which for a reactive metal can take up most or all of the contact, as that may be only 11 Å thick", "the search is short and can miss the lowest arrangement, and the barriers have no image lowering or band bending", "the k-mesh is shifted to leave out the zone's centre, so states at a band's very edge aren't sampled; a negative barrier means that the Fermi level lies in the band, and its size is rough", "VASP supplied the band edges' small steps from the k-mesh to the true extrema, and the spin–orbit shift"], "caution": "Some of these results are doubtful; see the notes after them.", "electron_barrier_eV": 0.42, "hole_barrier_eV": 1.83, "hse06_band_gap_eV": 2.26, "interface_energy_J_per_m2": 0.71, "interface_energy_with_no_reservoir_J_per_m2": 1.3, "values_are": "means over the cells", "cells_without_a_result": 0, "barrier_standard_error_eV": 0.1, "barrier_standard_error_is": "from the 0.14 eV by which such a contact's cells usually scatter", "chemical_potentials_against_the_elements_eV": {"Al": -0.75, "P": -0.75, "Zr": -0.41, "Cu": -0.08}, "cells": [{"contact_face": "(100)", "contact_strains_percent": [1.4, 1.4], "area_angstrom2": 119.8, "formula": "Al65Cu100P73Zr26", "electron_barrier_eV": 0.41, "hole_barrier_eV": 1.85, "interface_energy_J_per_m2": 0.68, "rough_electron_barriers_at_the_semiconductors_upper_and_lower_faces_from_the_field_in_its_middle_eV": [0.32, 0.49], "k_mesh": [2, 2, 1], "largest_force_eV_per_angstrom": 0.073, "relaxation_settled": true, "thickest_mixed_layer_angstrom": 1.8, "contact_atoms": 126, "contact_atoms_over_3.6_angstrom_from_the_semiconductors": 84, "structure_from_the_learned_potential": {"lattice_angstrom": [[7.738, 7.738, 0.0], [-7.738, 7.738, 0.0], [2.237, 3.081, 38.201]], "species": ["Cu", "Cu", "Cu", "Cu", "Cu", "Cu", "Cu", "Cu", "Cu", "Cu", "Cu", "Cu", "Cu", "Cu", "Cu", "P", "Cu", "Cu", "Cu", "Cu", "Cu", "Cu", "Cu", "Cu", "Cu", "Zr", "Zr", "Cu", "Zr", "Al", "Zr", "Zr", "P", "P", "P", "P", "P", "P", "P", "P", "Al", "Al", "Al", "Al", "Al", "Al", "Al", "Al", "P", "P", "P", "P", "P", "P", "P", "P", "Al", "Al", "Al", "Al", "Al", "Al", "Al", "Al", "P", "P", "P", "P", "P", "P", "P", "P", "Al", "Al", "Al", "Al", "Al", "Al", "Al", "Al", "P", "P", "P", "P", "P", "P", "P", "P", "Al", "Al", "Al", "Al", "Al", "Al", "Al", "Al", "P", "P", "P", "P", "P", "P", "P", "P", "Al", "Al", "Al", "Al", "Al", "Al", "Al", "Al", "P", "P", "P", "P", "P", "P", "P", "P", "Al", "Al", "Al", "Al", "Al", "Al", "Al", "Al", "P", "P", "P", "P", "P", "P", "P", "P", "Al", "Al", "Al", "Al", "Al", "Al", "Al", "Al", "P", "P", "P", "P", "P", "P", "P", "P", "Al", "Al", "Al", "Al", "Al", "Al", "Al", "Al", "P", "P", "P", "P", "P", "P", "P", "P", "Zr", "Zr", "Zr", "Zr", "Zr", "Zr", "Cu", "Cu", "Cu", "Cu", "Cu", "Cu", "Cu", "Cu", "Cu", "Cu", "Cu", "Cu", "Cu", "Cu", "Cu", "Cu", "Cu", "Cu", "Cu", "Cu", "Cu", "Cu", "Cu", "Cu", "Cu", "Zr", "Zr", "Zr", "Zr", "Zr", "Cu", "Cu", "Cu", "Cu", "Cu", "Cu", "Cu", "Cu", "Cu", "Cu", "Cu", "Cu", "Cu", "Cu", "Cu", "Cu", "Cu", "Cu", "Cu", "Cu", "Cu", "Cu", "Cu", "Cu", "Cu", "Zr", "Zr", "Zr", "Zr", "Zr", "Cu", "Cu", "Cu", "Cu", "Cu", "Cu", "Cu", "Cu", "Cu", "Cu", "Cu", "Cu", "Cu", "Cu", "Cu", "Cu", "Cu", "Cu", "Cu", "Cu", "Cu", "Cu", "Cu", "Cu", "Cu", "Zr", "Zr", "Zr", "Zr", "Zr"], "cartesian_positions_angstrom": [[3.359, 8.347, -14.296], [-3.589, 10.735, -14.352], [0.366, 14.642, -14.212], [1.761, 3.721, -14.334], [-0.615, 4.326, -14.185], [-2.911, 5.027, -14.153], [-5.17, 6.034, -14.294], [5.743, 7.492, -14.26], [1.052, 9.123, -14.039], [-1.32, 9.676, -13.962], [0.684, 11.854, -13.773], [-5.647, 8.84, -13.771], [3.999, 5.618, -13.819], [5.295, 10.088, -13.709], [-1.13, 7.028, -13.566], [2.317, 6.896, -12.785], [0.516, 2.89, -12.462], [-3.557, 6.728, -12.62], [-3.474, 9.198, -12.556], [0.535, 5.436, -12.393], [-0.931, 13.698, -12.45], [-2.003, 11.58, -12.677], [2.788, 12.398, -12.324], [7.127, 8.522, -12.526], [2.919, 10.016, -12.488], [4.51, 7.652, -11.774], [3.07, 3.994, -11.89], [0.622, 7.958, -11.742], [-2.001, 4.068, -11.619], [0.385, 11.649, -11.482], [-5.847, 7.803, -11.372], [-1.928, 7.787, -10.895], [3.96, 9.831, -10.397], [3.888, 5.735, -10.117], [-0.0, 1.907, -10.456], [0.055, 13.677, -10.283], [-3.857, 5.828, -10.423], [-0.185, 5.822, -10.269], [0.021, 9.649, -10.278], [-3.916, 9.666, -10.321], [5.842, 9.629, -8.97], [1.85, 5.823, -8.912], [5.862, 5.827, -8.866], [2.019, 9.678, -8.961], [1.974, 13.521, -8.893], [1.87, 1.956, -8.899], [-1.951, 9.775, -8.828], [-2.017, 5.71, -8.787], [5.821, 7.758, -7.518], [1.937, 7.76, -7.556], [-1.958, 7.744, -7.548], [-5.803, 7.743, -7.542], [1.957, 11.592, -7.549], [1.902, 3.882, -7.536], [-1.946, 3.778, -7.497], [-1.908, 11.651, -7.475], [0.004, 0.003, -6.142], [-0.002, 3.864, -6.13], [-3.882, 3.858, -6.132], [-3.893, 7.745, -6.142], [3.847, 3.875, -6.146], [3.867, 7.739, -6.16], [0.02, 7.745, -6.162], [0.042, 11.605, -6.133], [0.0, 1.935, -4.788], [0.0, 5.804, -4.788], [-3.869, 5.804, -4.788], [-3.869, 9.673, -4.788], [3.869, 5.804, -4.788], [3.869, 9.673, -4.788], [0.0, 9.673, -4.788], [0.0, 13.542, -4.788], [1.935, 13.542, -3.42], [1.935, 1.935, -3.42], [5.804, 9.673, -3.42], [-1.935, 5.804, -3.42], [-1.935, 9.673, -3.42], [-1.935, 13.542, -3.42], [1.935, 5.804, -3.42], [1.935, 9.673, -3.42], [-5.804, 7.738, -2.052], [1.935, 3.869, -2.052], [-1.935, 3.869, -2.052], [-1.935, 7.738, -2.052], [-1.935, 11.608, -2.052], [5.804, 7.738, -2.052], [1.935, 7.738, -2.052], [1.935, 11.608, -2.052], [-3.869, 3.869, -0.684], [-3.869, 7.738, -0.684], [0.0, 0.0, -0.684], [0.0, 3.869, -0.684], [0.0, 7.738, -0.684], [0.0, 11.608, -0.684], [3.869, 3.869, -0.684], [3.869, 7.738, -0.684], [-3.869, 5.804, 0.684], [-3.869, 9.673, 0.684], [0.0, 1.935, 0.684], [0.0, 5.804, 0.684], [0.0, 9.673, 0.684], [0.0, 13.542, 0.684], [3.869, 5.804, 0.684], [3.869, 9.673, 0.684], [5.804, 9.673, 2.052], [-1.935, 5.804, 2.052], [-5.804, 5.804, 2.052], [1.935, 1.935, 2.052], [1.935, 5.804, 2.052], [1.935, 9.673, 2.052], [-1.935, 9.673, 2.052], [5.804, 5.804, 2.052], [-1.935, 3.869, 3.42], [-1.935, 7.738, 3.42], [-5.804, 7.738, 3.42], [1.935, 3.869, 3.42], [1.935, 7.738, 3.42], [1.935, 11.608, 3.42], [-1.935, 11.608, 3.42], [5.804, 7.738, 3.42], [0.0, 0.0, 4.788], [0.0, 3.869, 4.788], [-3.869, 3.869, 4.788], [-3.869, 7.738, 4.788], [3.869, 3.869, 4.788], [3.869, 7.738, 4.788], [0.0, 7.738, 4.788], [0.0, 11.608, 4.788], [-0.018, 1.93, 6.171], [0.025, 5.805, 6.187], [-3.861, 5.814, 6.161], [-3.866, 9.671, 6.182], [3.844, 5.812, 6.185], [3.858, 9.66, 6.176], [0.031, 9.655, 6.152], [-0.019, 13.557, 6.159], [-1.922, 5.822, 7.509], [-1.891, 9.65, 7.488], [5.784, 5.861, 7.517], [-5.81, 5.827, 7.486], [5.786, 9.63, 7.529], [-5.822, 9.642, 7.516], [1.932, 9.624, 7.554], [1.936, 5.846, 7.593], [-1.824, 11.619, 8.8], [1.93, 11.622, 8.823], [-1.977, 3.859, 8.855], [-1.897, 7.743, 8.92], [1.939, 3.837, 8.927], [-5.865, 7.729, 8.909], [5.734, 7.745, 8.995], [1.928, 7.743, 9.048], [-3.732, 11.541, 10.098], [-0.076, 3.821, 10.2], [-3.866, 7.733, 10.178], [3.821, 11.602, 10.208], [0.059, 11.771, 10.243], [3.859, 7.757, 10.49], [-0.047, 7.752, 10.385], [7.674, 7.73, 10.325], [-3.884, 9.634, 11.629], [-3.948, 5.806, 11.561], [3.978, 5.592, 11.635], [-0.118, 9.956, 11.71], [-0.068, 5.639, 11.781], [0.01, 1.934, 11.739], [3.773, 9.852, 11.821], [-0.001, 13.613, 11.894], [2.007, 3.649, 12.246], [0.804, 7.921, 13.215], [-5.786, 7.816, 12.803], [-1.842, 3.648, 12.914], [1.987, 12.079, 12.803], [-2.143, 11.353, 12.916], [5.767, 6.377, 13.124], [-2.958, 8.44, 13.297], [-1.339, 6.359, 13.745], [4.748, 8.721, 13.607], [-0.548, 0.757, 13.69], [-3.668, 6.108, 13.733], [3.35, 5.33, 13.774], [0.113, 10.48, 13.945], [2.695, 9.761, 13.932], [0.897, 5.229, 13.91], [-0.194, 13.097, 14.682], [1.093, 2.566, 14.732], [-3.476, 3.972, 14.989], [2.802, 7.319, 15.002], [-1.388, 8.695, 14.964], [-3.8, 10.597, 15.026], [-5.45, 5.983, 15.274], [-4.54, 8.268, 15.24], [-1.548, 2.145, 15.404], [5.624, 7.449, 15.382], [-0.769, 4.449, 15.428], [4.978, 5.093, 15.432], [1.731, 11.39, 15.504], [1.034, 9.086, 15.675], [0.168, 6.735, 15.652], [-1.037, 10.99, 16.358], [-2.629, 6.416, 16.245], [3.679, 9.437, 16.467], [2.146, 4.773, 16.238], [-7.194, 7.911, 16.19], [0.107, 2.86, 17.092], [-1.363, 13.724, 17.148], [-2.972, 9.118, 17.023], [-4.53, 4.509, 17.205], [1.714, 7.495, 17.295], [-2.186, 3.666, 17.198], [4.074, 6.693, 17.138], [-5.257, 9.839, 16.987], [0.937, 12.96, 17.141], [-0.598, 8.301, 17.286], [1.309, 10.255, 18.077], [-0.254, 5.588, 17.999], [6.031, 8.667, 17.973], [-3.331, 11.79, 18.024], [-4.912, 7.144, 17.98], [3.282, 8.281, 18.93], [1.71, 3.64, 18.786], [0.185, 14.503, 18.836], [-1.428, 9.865, 18.89], [-2.95, 5.233, 18.869], [3.989, 10.65, 18.914], [2.519, 5.938, 18.867], [0.967, 1.312, 18.788], [-0.589, 12.165, 18.877], [-2.238, 7.545, 18.857], [-4.108, 9.466, 19.627], [2.072, 12.563, 19.736], [0.53, 7.908, 19.751], [-1.003, 3.268, 19.652], [5.219, 6.377, 19.665], [4.812, 9.113, 20.528], [3.24, 4.406, 20.492], [-6.022, 7.513, 20.514], [0.145, 10.627, 20.583], [-1.404, 5.99, 20.516], [2.459, 9.848, 20.568], [0.924, 5.181, 20.473], [-0.58, 0.576, 20.481], [-2.15, 11.416, 20.517], [-3.72, 6.728, 20.565], [-1.797, 8.698, 21.391], [-3.323, 4.027, 21.418], [2.87, 7.128, 21.37], [1.326, 2.508, 21.33], [-0.244, 13.334, 21.374], [0.154, 6.735, 22.218], [-1.319, 2.138, 22.18], [4.81, 5.255, 22.169], [-4.479, 8.34, 22.208], [1.708, 11.377, 22.367], [0.877, 9.03, 22.301], [-0.603, 4.396, 22.19], [5.582, 7.551, 22.179], [-3.704, 10.628, 22.176], [-5.28, 5.911, 22.316], [-7.083, 7.914, 23.03], [-1.041, 11.03, 23.137], [-2.55, 6.372, 23.098], [3.575, 9.424, 23.082], [2.092, 4.829, 23.02]]}, "structure_relaxed_in_r2scan": {"lattice_angstrom": [[7.738, 7.738, 0.0], [-7.738, 7.738, 0.0], [2.262, 3.012, 38.177]], "species": ["Cu", "Cu", "Cu", "Cu", "Cu", "Cu", "Cu", "Cu", "Cu", "Cu", "Cu", "Cu", "Cu", "Cu", "Cu", "P", "Cu", "Cu", "Cu", "Cu", "Cu", "Cu", "Cu", "Cu", "Cu", "Zr", "Zr", "Cu", "Zr", "Al", "Zr", "Zr", "P", "P", "P", "P", "P", "P", "P", "P", "Al", "Al", "Al", "Al", "Al", "Al", "Al", "Al", "P", "P", "P", "P", "P", "P", "P", "P", "Al", "Al", "Al", "Al", "Al", "Al", "Al", "Al", "P", "P", "P", "P", "P", "P", "P", "P", "Al", "Al", "Al", "Al", "Al", "Al", "Al", "Al", "P", "P", "P", "P", "P", "P", "P", "P", "Al", "Al", "Al", "Al", "Al", "Al", "Al", "Al", "P", "P", "P", "P", "P", "P", "P", "P", "Al", "Al", "Al", "Al", "Al", "Al", "Al", "Al", "P", "P", "P", "P", "P", "P", "P", "P", "Al", "Al", "Al", "Al", "Al", "Al", "Al", "Al", "P", "P", "P", "P", "P", "P", "P", "P", "Al", "Al", "Al", "Al", "Al", "Al", "Al", "Al", "P", "P", "P", "P", "P", "P", "P", "P", "Al", "Al", "Al", "Al", "Al", "Al", "Al", "Al", "P", "P", "P", "P", "P", "P", "P", "P", "Zr", "Zr", "Zr", "Zr", "Zr", "Zr", "Cu", "Cu", "Cu", "Cu", "Cu", "Cu", "Cu", "Cu", "Cu", "Cu", "Cu", "Cu", "Cu", "Cu", "Cu", "Cu", "Cu", "Cu", "Cu", "Cu", "Cu", "Cu", "Cu", "Cu", "Cu", "Zr", "Zr", "Zr", "Zr", "Zr", "Cu", "Cu", "Cu", "Cu", "Cu", "Cu", "Cu", "Cu", "Cu", "Cu", "Cu", "Cu", "Cu", "Cu", "Cu", "Cu", "Cu", "Cu", "Cu", "Cu", "Cu", "Cu", "Cu", "Cu", "Cu", "Zr", "Zr", "Zr", "Zr", "Zr", "Cu", "Cu", "Cu", "Cu", "Cu", "Cu", "Cu", "Cu", "Cu", "Cu", "Cu", "Cu", "Cu", "Cu", "Cu", "Cu", "Cu", "Cu", "Cu", "Cu", "Cu", "Cu", "Cu", "Cu", "Cu", "Zr", "Zr", "Zr", "Zr", "Zr"], "cartesian_positions_angstrom": [[3.315, 8.35, -14.237], [-3.579, 10.757, -14.36], [0.381, 14.722, -14.166], [1.734, 3.776, -14.301], [-0.634, 4.362, -14.14], [-2.94, 5.052, -14.114], [-5.165, 6.083, -14.316], [5.742, 7.51, -14.26], [1.075, 9.235, -14.212], [-1.311, 9.666, -13.889], [0.653, 11.904, -13.768], [-5.627, 8.931, -13.763], [3.994, 5.636, -13.831], [5.228, 10.093, -13.696], [-1.171, 7.047, -13.558], [2.333, 6.773, -12.699], [0.53, 2.928, -12.414], [-3.583, 6.768, -12.609], [-3.437, 9.229, -12.543], [0.509, 5.475, -12.336], [-0.873, 13.723, -12.43], [-1.985, 11.628, -12.698], [2.748, 12.439, -12.351], [7.085, 8.585, -12.53], [2.852, 10.063, -12.482], [4.515, 7.702, -11.804], [3.131, 4.029, -11.902], [0.609, 8.161, -12.053], [-2.045, 4.102, -11.643], [0.393, 11.62, -11.476], [-5.916, 7.772, -11.416], [-1.861, 7.738, -10.915], [3.95, 9.863, -10.391], [3.893, 5.785, -10.106], [-0.018, 1.876, -10.47], [0.05, 13.653, -10.248], [-3.865, 5.848, -10.449], [-0.22, 5.734, -10.217], [0.051, 9.609, -10.287], [-3.912, 9.653, -10.325], [5.84, 9.624, -8.977], [1.84, 5.812, -8.923], [5.851, 5.824, -8.844], [2.031, 9.671, -8.954], [1.987, 13.51, -8.903], [1.872, 1.93, -8.922], [-1.954, 9.791, -8.867], [-2.056, 5.679, -8.778], [5.817, 7.763, -7.507], [1.935, 7.75, -7.552], [-1.957, 7.749, -7.581], [-5.801, 7.73, -7.538], [1.958, 11.588, -7.541], [1.894, 3.861, -7.551], [-1.961, 3.764, -7.479], [-1.911, 11.64, -7.47], [0.009, 0.002, -6.156], [-0.004, 3.863, -6.148], [-3.886, 3.853, -6.134], [-3.881, 7.748, -6.166], [3.837, 3.871, -6.166], [3.863, 7.738, -6.169], [0.003, 7.746, -6.186], [0.039, 11.604, -6.145], [0.0, 1.935, -4.788], [0.0, 5.804, -4.788], [-3.869, 5.804, -4.788], [-3.869, 9.673, -4.788], [3.869, 5.804, -4.788], [3.869, 9.673, -4.788], [0.0, 9.673, -4.788], [0.0, 13.542, -4.788], [1.935, 13.542, -3.42], [1.935, 1.935, -3.42], [5.804, 9.673, -3.42], [-1.935, 5.804, -3.42], [-1.935, 9.673, -3.42], [-1.935, 13.542, -3.42], [1.935, 5.804, -3.42], [1.935, 9.673, -3.42], [-5.804, 7.738, -2.052], [1.935, 3.869, -2.052], [-1.935, 3.869, -2.052], [-1.935, 7.738, -2.052], [-1.935, 11.608, -2.052], [5.804, 7.738, -2.052], [1.935, 7.738, -2.052], [1.935, 11.608, -2.052], [-3.869, 3.869, -0.684], [-3.869, 7.738, -0.684], [0.0, 0.0, -0.684], [0.0, 3.869, -0.684], [0.0, 7.738, -0.684], [0.0, 11.608, -0.684], [3.869, 3.869, -0.684], [3.869, 7.738, -0.684], [-3.869, 5.804, 0.684], [-3.869, 9.673, 0.684], [0.0, 1.935, 0.684], [0.0, 5.804, 0.684], [0.0, 9.673, 0.684], [0.0, 13.542, 0.684], [3.869, 5.804, 0.684], [3.869, 9.673, 0.684], [5.804, 9.673, 2.052], [-1.935, 5.804, 2.052], [-5.804, 5.804, 2.052], [1.935, 1.935, 2.052], [1.935, 5.804, 2.052], [1.935, 9.673, 2.052], [-1.935, 9.673, 2.052], [5.804, 5.804, 2.052], [-1.935, 3.869, 3.42], [-1.935, 7.738, 3.42], [-5.804, 7.738, 3.42], [1.935, 3.869, 3.42], [1.935, 7.738, 3.42], [1.935, 11.608, 3.42], [-1.935, 11.608, 3.42], [5.804, 7.738, 3.42], [0.0, 0.0, 4.788], [0.0, 3.869, 4.788], [-3.869, 3.869, 4.788], [-3.869, 7.738, 4.788], [3.869, 3.869, 4.788], [3.869, 7.738, 4.788], [0.0, 7.738, 4.788], [0.0, 11.608, 4.788], [-0.014, 1.936, 6.161], [0.035, 5.803, 6.18], [-3.845, 5.814, 6.148], [-3.864, 9.674, 6.175], [3.845, 5.81, 6.179], [3.865, 9.659, 6.17], [0.034, 9.654, 6.142], [-0.014, 13.555, 6.146], [-1.91, 5.812, 7.518], [-1.885, 9.65, 7.493], [5.791, 5.858, 7.52], [-5.798, 5.818, 7.476], [5.794, 9.636, 7.543], [-5.823, 9.664, 7.525], [1.937, 9.623, 7.558], [1.941, 5.827, 7.613], [-1.794, 11.619, 8.79], [1.954, 11.62, 8.808], [-1.971, 3.862, 8.862], [-1.894, 7.74, 8.912], [1.944, 3.837, 8.965], [-5.859, 7.732, 8.863], [5.756, 7.74, 8.988], [1.946, 7.739, 9.043], [-3.689, 11.53, 10.1], [-0.098, 3.82, 10.243], [-3.886, 7.747, 10.16], [3.829, 11.612, 10.236], [0.09, 11.772, 10.252], [3.881, 7.757, 10.492], [-0.034, 7.742, 10.378], [7.709, 7.719, 10.319], [-3.859, 9.597, 11.647], [-4.062, 5.851, 11.532], [4.038, 5.591, 11.65], [-0.091, 9.969, 11.711], [-0.057, 5.63, 11.808], [0.069, 1.903, 11.725], [3.814, 9.831, 11.824], [0.022, 13.612, 11.905], [2.06, 3.672, 12.211], [0.752, 7.913, 13.252], [-5.778, 7.831, 12.849], [-1.738, 3.467, 13.039], [1.99, 12.037, 12.803], [-2.166, 11.344, 12.922], [5.813, 6.374, 13.137], [-2.979, 8.396, 13.338], [-1.352, 6.303, 13.747], [4.753, 8.659, 13.599], [-0.537, 0.765, 13.697], [-3.664, 6.048, 13.694], [3.37, 5.323, 13.795], [0.112, 10.483, 13.933], [2.698, 9.726, 13.911], [0.906, 5.202, 13.91], [-0.174, 13.082, 14.656], [1.092, 2.575, 14.716], [-3.476, 3.966, 14.982], [2.771, 7.297, 14.974], [-1.379, 8.684, 14.951], [-3.867, 10.602, 14.994], [-5.431, 5.978, 15.258], [-4.531, 8.239, 15.28], [-1.565, 2.107, 15.421], [5.618, 7.432, 15.392], [-0.764, 4.44, 15.444], [4.991, 5.046, 15.44], [1.746, 11.371, 15.497], [1.043, 9.09, 15.657], [0.15, 6.711, 15.654], [-0.989, 10.999, 16.371], [-2.616, 6.41, 16.249], [3.664, 9.416, 16.473], [2.132, 4.774, 16.269], [-7.185, 7.933, 16.227], [0.095, 2.851, 17.087], [-1.364, 13.722, 17.145], [-2.964, 9.143, 16.998], [-4.532, 4.495, 17.201], [1.704, 7.493, 17.27], [-2.186, 3.657, 17.188], [4.061, 6.664, 17.12], [-5.252, 9.838, 16.989], [0.955, 12.967, 17.116], [-0.589, 8.299, 17.263], [1.321, 10.233, 18.088], [-0.265, 5.568, 18.016], [6.005, 8.642, 17.96], [-3.318, 11.784, 17.991], [-4.894, 7.135, 17.934], [3.274, 8.259, 18.938], [1.699, 3.626, 18.78], [0.186, 14.494, 18.821], [-1.414, 9.846, 18.887], [-2.942, 5.217, 18.864], [3.986, 10.638, 18.92], [2.49, 5.938, 18.861], [0.951, 1.311, 18.784], [-0.564, 12.154, 18.864], [-2.227, 7.535, 18.832], [-4.104, 9.45, 19.603], [2.08, 12.557, 19.72], [0.527, 7.887, 19.743], [-1.0, 3.249, 19.642], [5.212, 6.355, 19.646], [4.806, 9.098, 20.533], [3.243, 4.398, 20.465], [-6.016, 7.518, 20.478], [0.147, 10.611, 20.576], [-1.399, 5.978, 20.508], [2.452, 9.834, 20.574], [0.913, 5.154, 20.48], [-0.599, 0.549, 20.478], [-2.154, 11.409, 20.492], [-3.721, 6.729, 20.532], [-1.795, 8.684, 21.372], [-3.319, 3.993, 21.431], [2.862, 7.11, 21.387], [1.35, 2.498, 21.322], [-0.239, 13.312, 21.354], [0.158, 6.713, 22.232], [-1.332, 2.121, 22.18], [4.81, 5.248, 22.156], [-4.471, 8.347, 22.184], [1.69, 11.382, 22.344], [0.863, 9.0, 22.301], [-0.626, 4.362, 22.191], [5.563, 7.526, 22.18], [-3.706, 10.62, 22.163], [-5.319, 5.935, 22.264], [-7.077, 7.905, 22.984], [-1.04, 11.004, 23.085], [-2.544, 6.361, 23.044], [3.552, 9.415, 23.095], [2.084, 4.808, 23.007]]}}, {"contact_face": "(100)", "contact_strains_percent": [1.4, 1.4], "area_angstrom2": 119.8, "formula": "Al63Cu99P72Zr26", "electron_barrier_eV": 0.44, "hole_barrier_eV": 1.82, "interface_energy_J_per_m2": 0.75, "rough_electron_barriers_at_the_semiconductors_upper_and_lower_faces_from_the_field_in_its_middle_eV": [0.51, 0.37], "depth_of_the_deepest_atom_whose_bonding_differs_from_the_bulks_angstrom": 4.1, "k_mesh": [2, 2, 1], "largest_force_eV_per_angstrom": 0.076, "relaxation_settled": true, "thickest_mixed_layer_angstrom": 2.9, "contact_atoms": 125, "contact_atoms_over_3.6_angstrom_from_the_semiconductors": 83, "structure_from_the_learned_potential": {"lattice_angstrom": [[7.738, 7.738, 0.0], [-7.738, 7.738, 0.0], [-0.629, -1.059, 37.583]], "species": ["Cu", "Cu", "Cu", "Cu", "Cu", "Cu", "Cu", "Cu", "Cu", "Cu", "Cu", "Cu", "Cu", "Cu", "Cu", "Cu", "P", "Cu", "Cu", "Cu", "Cu", "Cu", "Cu", "Zr", "Zr", "Zr", "Zr", "Zr", "Cu", "P", "P", "P", "P", "P", "P", "P", "Cu", "Al", "Al", "Al", "Al", "Al", "Al", "Al", "Al", "P", "P", "P", "P", "P", "P", "P", "P", "Al", "Al", "Al", "Al", "Al", "Al", "Al", "Al", "P", "P", "P", "P", "P", "P", "P", "P", "Al", "Al", "Al", "Al", "Al", "Al", "Al", "Al", "P", "P", "P", "P", "P", "P", "P", "P", "Al", "Al", "Al", "Al", "Al", "Al", "Al", "Al", "P", "P", "P", "P", "P", "P", "P", "P", "Al", "Al", "Al", "Al", "Al", "Al", "Al", "Al", "P", "P", "P", "P", "P", "P", "P", "P", "Al", "Al", "Al", "Al", "Al", "Al", "Al", "Al", "P", "P", "P", "P", "P", "P", "P", "P", "Al", "Al", "Al", "Al", "Al", "Al", "Al", "Al", "P", "P", "P", "P", "P", "P", "P", "P", "Al", "Al", "Al", "Al", "Al", "Al", "Cu", "Al", "Cu", "P", "P", "P", "P", "P", "P", "P", "P", "Zr", "Zr", "Zr", "Zr", "Zr", "Zr", "Cu", "Cu", "Cu", "Cu", "Cu", "Cu", "Cu", "Cu", "Cu", "Cu", "Cu", "Cu", "Cu", "Cu", "Cu", "Cu", "Cu", "Cu", "Cu", "Cu", "Cu", "Cu", "Cu", "Zr", "Zr", "Zr", "Zr", "Zr", "Cu", "Cu", "Cu", "Cu", "Cu", "Cu", "Cu", "Cu", "Cu", "Cu", "Cu", "Cu", "Cu", "Cu", "Cu", "Cu", "Cu", "Cu", "Cu", "Cu", "Cu", "Cu", "Cu", "Cu", "Cu", "Zr", "Zr", "Zr", "Zr", "Zr", "Cu", "Cu", "Cu", "Cu", "Cu", "Cu", "Cu", "Cu", "Cu", "Cu", "Cu", "Cu", "Cu", "Cu", "Cu", "Cu", "Cu", "Cu", "Cu", "Cu", "Cu", "Cu", "Cu", "Cu", "Cu", "Zr", "Zr", "Zr", "Zr", "Zr"], "cartesian_positions_angstrom": [[4.916, 8.589, -13.948], [-2.134, 3.126, -13.902], [4.186, 6.252, -13.921], [0.991, 12.397, -13.825], [3.187, 4.007, -13.772], [-0.633, 7.771, -13.742], [-1.559, 5.509, -13.726], [-6.076, 7.012, -13.593], [-5.458, 9.419, -13.587], [0.266, 10.057, -13.482], [2.423, 8.277, -13.401], [0.366, 3.553, -13.386], [-0.894, 14.338, -13.294], [-2.861, 9.689, -13.067], [-4.048, 4.999, -13.082], [3.845, 10.1, -12.378], [-0.742, 12.083, -12.289], [0.286, 5.79, -12.26], [2.656, 6.132, -12.157], [0.347, 0.701, -12.006], [-4.517, 7.858, -11.894], [-3.022, 11.877, -11.764], [0.863, 8.092, -11.687], [5.048, 7.597, -11.479], [-1.788, 3.864, -11.362], [1.756, 11.446, -11.33], [-1.858, 7.487, -11.358], [1.957, 3.575, -11.31], [-0.041, 13.692, -10.904], [-3.708, 9.673, -10.575], [-3.791, 5.722, -10.597], [-0.027, 2.101, -10.23], [3.744, 5.678, -10.225], [0.104, 9.61, -10.264], [3.968, 9.686, -10.182], [-0.151, 5.661, -10.101], [7.489, 7.723, -9.398], [1.788, 13.554, -9.23], [-1.853, 13.566, -9.058], [-5.689, 9.624, -8.912], [-1.887, 9.757, -8.975], [-2.112, 5.748, -8.792], [1.861, 5.763, -8.791], [1.956, 9.579, -8.805], [-1.928, 2.008, -8.721], [-5.815, 7.65, -7.65], [1.935, 11.657, -7.631], [-1.987, 7.792, -7.579], [1.962, 3.797, -7.487], [-1.896, 11.668, -7.602], [5.805, 7.716, -7.491], [1.932, 7.686, -7.45], [-1.959, 3.9, -7.367], [0.02, -0.006, -6.15], [0.033, 3.867, -6.106], [-3.948, 3.877, -6.134], [-3.89, 7.738, -6.162], [3.918, 3.879, -6.161], [3.862, 7.732, -6.108], [-0.049, 7.738, -6.146], [0.03, 11.618, -6.191], [0.0, 1.935, -4.788], [0.0, 5.804, -4.788], [-3.869, 5.804, -4.788], [-3.869, 9.673, -4.788], [3.869, 5.804, -4.788], [3.869, 9.673, -4.788], [0.0, 9.673, -4.788], [0.0, 13.542, -4.788], [1.935, 13.542, -3.42], [1.935, 1.935, -3.42], [5.804, 9.673, -3.42], [-1.935, 5.804, -3.42], [-1.935, 9.673, -3.42], [-1.935, 13.542, -3.42], [1.935, 5.804, -3.42], [1.935, 9.673, -3.42], [-5.804, 7.738, -2.052], [1.935, 3.869, -2.052], [-1.935, 3.869, -2.052], [-1.935, 7.738, -2.052], [-1.935, 11.608, -2.052], [5.804, 7.738, -2.052], [1.935, 7.738, -2.052], [1.935, 11.608, -2.052], [-3.869, 3.869, -0.684], [-3.869, 7.738, -0.684], [0.0, 0.0, -0.684], [0.0, 3.869, -0.684], [0.0, 7.738, -0.684], [0.0, 11.608, -0.684], [3.869, 3.869, -0.684], [3.869, 7.738, -0.684], [-3.869, 5.804, 0.684], [-3.869, 9.673, 0.684], [0.0, 1.935, 0.684], [0.0, 5.804, 0.684], [0.0, 9.673, 0.684], [0.0, 13.542, 0.684], [3.869, 5.804, 0.684], [3.869, 9.673, 0.684], [5.804, 9.673, 2.052], [-1.935, 5.804, 2.052], [-5.804, 5.804, 2.052], [1.935, 1.935, 2.052], [1.935, 5.804, 2.052], [1.935, 9.673, 2.052], [-1.935, 9.673, 2.052], [5.804, 5.804, 2.052], [-1.935, 3.869, 3.42], [-1.935, 7.738, 3.42], [-5.804, 7.738, 3.42], [1.935, 3.869, 3.42], [1.935, 7.738, 3.42], [1.935, 11.608, 3.42], [-1.935, 11.608, 3.42], [5.804, 7.738, 3.42], [0.0, 0.0, 4.788], [0.0, 3.869, 4.788], [-3.869, 3.869, 4.788], [-3.869, 7.738, 4.788], [3.869, 3.869, 4.788], [3.869, 7.738, 4.788], [0.0, 7.738, 4.788], [0.0, 11.608, 4.788], [-0.045, 1.928, 6.177], [0.022, 5.805, 6.173], [-3.894, 5.794, 6.165], [-3.865, 9.678, 6.134], [3.877, 5.813, 6.177], [3.855, 9.668, 6.178], [0.049, 9.679, 6.165], [-0.006, 13.538, 6.189], [-5.808, 9.686, 7.451], [-1.914, 9.702, 7.445], [-1.942, 5.767, 7.475], [1.925, 13.491, 7.55], [1.955, 5.904, 7.556], [5.8, 5.832, 7.557], [5.759, 9.658, 7.564], [1.956, 9.636, 7.594], [-1.926, 7.751, 8.768], [1.973, 3.888, 8.81], [-5.805, 7.758, 8.832], [-1.864, 11.579, 8.895], [-2.006, 3.87, 8.915], [5.641, 7.734, 8.993], [1.967, 11.568, 8.998], [1.993, 7.77, 9.044], [-3.822, 7.749, 10.102], [-3.838, 11.59, 10.171], [0.016, 3.944, 10.099], [-0.048, 0.152, 10.109], [-0.05, 7.811, 10.17], [0.041, 11.481, 10.348], [3.778, 7.955, 10.459], [3.853, 11.574, 10.424], [5.655, 6.421, 10.975], [0.051, 13.605, 11.51], [-0.061, 5.822, 11.594], [-3.902, 9.602, 11.618], [-3.747, 5.964, 11.651], [3.68, 5.588, 11.824], [0.084, 2.07, 11.565], [-0.109, 9.588, 11.89], [3.973, 9.687, 12.056], [1.967, 3.635, 12.624], [-5.822, 7.83, 12.508], [1.878, 7.947, 12.671], [-1.936, 3.936, 12.824], [-1.859, 7.614, 12.806], [-1.92, 12.1, 12.968], [4.581, 7.248, 13.189], [7.158, 9.187, 13.599], [1.027, 12.705, 13.318], [2.585, 10.678, 13.568], [-0.734, 14.536, 13.569], [-4.276, 5.729, 13.806], [-3.2, 9.965, 13.72], [0.502, 5.646, 13.747], [0.028, 10.244, 14.421], [4.687, 9.252, 14.438], [-1.737, 5.72, 14.861], [1.164, 2.261, 15.14], [-6.3, 7.012, 14.904], [3.141, 4.103, 14.862], [2.614, 6.69, 15.02], [0.268, 7.63, 15.095], [4.254, 11.592, 15.258], [-4.524, 8.786, 15.186], [5.006, 5.902, 15.199], [-0.466, 12.836, 15.308], [-1.133, 3.087, 15.291], [-2.119, 8.333, 15.346], [1.932, 12.165, 15.401], [2.245, 9.418, 16.064], [-3.963, 6.419, 16.36], [6.852, 7.978, 16.048], [-2.387, 10.968, 16.153], [0.748, 4.885, 16.229], [2.65, 2.845, 16.989], [4.156, 7.56, 16.822], [-0.414, 9.073, 16.929], [-1.998, 4.472, 17.079], [1.034, 13.693, 17.093], [-5.976, 8.362, 17.025], [3.44, 5.272, 16.995], [-1.192, 6.836, 17.048], [4.94, 9.926, 16.913], [0.325, 11.382, 17.009], [1.471, 7.198, 17.872], [3.004, 11.744, 17.833], [-1.609, 13.346, 17.812], [-3.157, 8.736, 17.934], [-0.091, 2.524, 17.823], [-0.448, 5.251, 18.743], [1.096, 9.842, 18.675], [-3.549, 11.39, 18.699], [-5.126, 6.821, 18.778], [5.711, 8.332, 18.622], [1.881, 4.457, 18.716], [3.396, 9.09, 18.635], [-1.248, 10.584, 18.695], [-2.772, 6.032, 18.787], [0.27, 15.304, 18.693], [0.693, 12.545, 19.545], [-5.507, 9.486, 19.557], [-2.417, 3.297, 19.517], [3.83, 6.398, 19.468], [-0.852, 7.954, 19.59], [1.083, 6.012, 20.371], [2.628, 10.658, 20.326], [-1.985, 12.144, 20.337], [-3.555, 7.539, 20.46], [-0.502, 1.362, 20.341], [0.327, 3.682, 20.364], [1.859, 8.334, 20.336], [-2.806, 9.854, 20.423], [-4.365, 5.245, 20.386], [6.509, 6.767, 20.309], [-0.114, 10.272, 21.204], [-6.274, 7.163, 21.211], [4.58, 8.708, 21.145], [3.027, 4.067, 21.212], [-1.659, 5.629, 21.268], [-2.003, 8.33, 22.222], [-0.406, 12.944, 22.041], [2.712, 6.758, 21.951], [1.068, 2.097, 22.078], [4.166, 11.439, 22.052], [0.305, 7.599, 22.125], [1.857, 12.234, 22.134], [5.008, 5.96, 21.987], [-4.414, 9.041, 22.167], [-1.29, 2.969, 22.004], [6.893, 7.892, 22.863], [0.722, 4.877, 22.911], [-4.0, 6.382, 22.983], [2.256, 9.509, 22.812], [-2.447, 10.951, 22.946]]}, "structure_relaxed_in_r2scan": {"lattice_angstrom": [[7.738, 7.738, 0.0], [-7.738, 7.738, 0.0], [-0.617, -1.067, 37.557]], "species": ["Cu", "Cu", "Cu", "Cu", "Cu", "Cu", "Cu", "Cu", "Cu", "Cu", "Cu", "Cu", "Cu", "Cu", "Cu", "Cu", "P", "Cu", "Cu", "Cu", "Cu", "Cu", "Cu", "Zr", "Zr", "Zr", "Zr", "Zr", "Cu", "P", "P", "P", "P", "P", "P", "P", "Cu", "Al", "Al", "Al", "Al", "Al", "Al", "Al", "Al", "P", "P", "P", "P", "P", "P", "P", "P", "Al", "Al", "Al", "Al", "Al", "Al", "Al", "Al", "P", "P", "P", "P", "P", "P", "P", "P", "Al", "Al", "Al", "Al", "Al", "Al", "Al", "Al", "P", "P", "P", "P", "P", "P", "P", "P", "Al", "Al", "Al", "Al", "Al", "Al", "Al", "Al", "P", "P", "P", "P", "P", "P", "P", "P", "Al", "Al", "Al", "Al", "Al", "Al", "Al", "Al", "P", "P", "P", "P", "P", "P", "P", "P", "Al", "Al", "Al", "Al", "Al", "Al", "Al", "Al", "P", "P", "P", "P", "P", "P", "P", "P", "Al", "Al", "Al", "Al", "Al", "Al", "Al", "Al", "P", "P", "P", "P", "P", "P", "P", "P", "Al", "Al", "Al", "Al", "Al", "Al", "Cu", "Al", "Cu", "P", "P", "P", "P", "P", "P", "P", "P", "Zr", "Zr", "Zr", "Zr", "Zr", "Zr", "Cu", "Cu", "Cu", "Cu", "Cu", "Cu", "Cu", "Cu", "Cu", "Cu", "Cu", "Cu", "Cu", "Cu", "Cu", "Cu", "Cu", "Cu", "Cu", "Cu", "Cu", "Cu", "Cu", "Zr", "Zr", "Zr", "Zr", "Zr", "Cu", "Cu", "Cu", "Cu", "Cu", "Cu", "Cu", "Cu", "Cu", "Cu", "Cu", "Cu", "Cu", "Cu", "Cu", "Cu", "Cu", "Cu", "Cu", "Cu", "Cu", "Cu", "Cu", "Cu", "Cu", "Zr", "Zr", "Zr", "Zr", "Zr", "Cu", "Cu", "Cu", "Cu", "Cu", "Cu", "Cu", "Cu", "Cu", "Cu", "Cu", "Cu", "Cu", "Cu", "Cu", "Cu", "Cu", "Cu", "Cu", "Cu", "Cu", "Cu", "Cu", "Cu", "Cu", "Zr", "Zr", "Zr", "Zr", "Zr"], "cartesian_positions_angstrom": [[4.923, 8.597, -13.939], [-2.164, 3.128, -13.91], [4.17, 6.265, -13.901], [0.967, 12.399, -13.818], [3.16, 4.031, -13.766], [-0.634, 7.765, -13.744], [-1.552, 5.514, -13.711], [-6.064, 7.052, -13.618], [-5.489, 9.445, -13.573], [0.251, 10.066, -13.448], [2.406, 8.267, -13.394], [0.344, 3.588, -13.396], [-0.878, 14.366, -13.287], [-2.841, 9.702, -13.061], [-4.057, 5.023, -13.076], [3.835, 10.076, -12.367], [-0.756, 12.118, -12.29], [0.307, 5.804, -12.265], [2.66, 6.139, -12.142], [0.338, 0.714, -12.014], [-4.502, 7.848, -11.916], [-3.047, 11.896, -11.806], [0.823, 8.109, -11.695], [5.058, 7.561, -11.476], [-1.782, 3.846, -11.368], [1.761, 11.47, -11.31], [-1.887, 7.392, -11.378], [1.91, 3.564, -11.318], [-0.072, 13.688, -10.869], [-3.684, 9.638, -10.613], [-3.798, 5.674, -10.613], [-0.019, 2.086, -10.223], [3.719, 5.647, -10.207], [0.124, 9.622, -10.262], [3.979, 9.682, -10.186], [-0.162, 5.619, -10.107], [7.364, 7.73, -9.436], [1.794, 13.584, -9.214], [-1.911, 13.546, -9.057], [-5.673, 9.633, -8.933], [-1.889, 9.752, -9.007], [-2.123, 5.716, -8.811], [1.836, 5.768, -8.806], [1.973, 9.575, -8.819], [-1.929, 2.013, -8.729], [-5.775, 7.673, -7.632], [1.938, 11.655, -7.637], [-1.971, 7.777, -7.597], [1.965, 3.805, -7.491], [-1.898, 11.655, -7.601], [5.815, 7.715, -7.483], [1.94, 7.687, -7.45], [-1.96, 3.894, -7.354], [0.035, -0.005, -6.163], [0.038, 3.866, -6.118], [-3.953, 3.873, -6.139], [-3.864, 7.74, -6.177], [3.917, 3.878, -6.173], [3.873, 7.73, -6.121], [-0.046, 7.738, -6.166], [0.032, 11.614, -6.209], [0.0, 1.935, -4.788], [0.0, 5.804, -4.788], [-3.869, 5.804, -4.788], [-3.869, 9.673, -4.788], [3.869, 5.804, -4.788], [3.869, 9.673, -4.788], [0.0, 9.673, -4.788], [0.0, 13.542, -4.788], [1.935, 13.542, -3.42], [1.935, 1.935, -3.42], [5.804, 9.673, -3.42], [-1.935, 5.804, -3.42], [-1.935, 9.673, -3.42], [-1.935, 13.542, -3.42], [1.935, 5.804, -3.42], [1.935, 9.673, -3.42], [-5.804, 7.738, -2.052], [1.935, 3.869, -2.052], [-1.935, 3.869, -2.052], [-1.935, 7.738, -2.052], [-1.935, 11.608, -2.052], [5.804, 7.738, -2.052], [1.935, 7.738, -2.052], [1.935, 11.608, -2.052], [-3.869, 3.869, -0.684], [-3.869, 7.738, -0.684], [0.0, 0.0, -0.684], [0.0, 3.869, -0.684], [0.0, 7.738, -0.684], [0.0, 11.608, -0.684], [3.869, 3.869, -0.684], [3.869, 7.738, -0.684], [-3.869, 5.804, 0.684], [-3.869, 9.673, 0.684], [0.0, 1.935, 0.684], [0.0, 5.804, 0.684], [0.0, 9.673, 0.684], [0.0, 13.542, 0.684], [3.869, 5.804, 0.684], [3.869, 9.673, 0.684], [5.804, 9.673, 2.052], [-1.935, 5.804, 2.052], [-5.804, 5.804, 2.052], [1.935, 1.935, 2.052], [1.935, 5.804, 2.052], [1.935, 9.673, 2.052], [-1.935, 9.673, 2.052], [5.804, 5.804, 2.052], [-1.935, 3.869, 3.42], [-1.935, 7.738, 3.42], [-5.804, 7.738, 3.42], [1.935, 3.869, 3.42], [1.935, 7.738, 3.42], [1.935, 11.608, 3.42], [-1.935, 11.608, 3.42], [5.804, 7.738, 3.42], [0.0, 0.0, 4.788], [0.0, 3.869, 4.788], [-3.869, 3.869, 4.788], [-3.869, 7.738, 4.788], [3.869, 3.869, 4.788], [3.869, 7.738, 4.788], [0.0, 7.738, 4.788], [0.0, 11.608, 4.788], [-0.049, 1.928, 6.168], [0.017, 5.804, 6.163], [-3.902, 5.794, 6.154], [-3.869, 9.677, 6.126], [3.881, 5.813, 6.168], [3.85, 9.667, 6.169], [0.046, 9.679, 6.151], [-0.006, 13.538, 6.18], [-5.814, 9.686, 7.464], [-1.916, 9.704, 7.451], [-1.952, 5.766, 7.48], [1.921, 13.494, 7.567], [1.956, 5.903, 7.562], [5.802, 5.828, 7.573], [5.752, 9.654, 7.577], [1.948, 9.629, 7.605], [-1.935, 7.751, 8.753], [1.971, 3.892, 8.8], [-5.802, 7.757, 8.843], [-1.883, 11.575, 8.9], [-2.012, 3.869, 8.912], [5.647, 7.736, 8.993], [1.949, 11.564, 8.997], [1.966, 7.764, 9.041], [-3.811, 7.773, 10.123], [-3.855, 11.58, 10.197], [0.014, 3.934, 10.102], [-0.048, 0.136, 10.119], [-0.077, 7.774, 10.186], [0.018, 11.476, 10.373], [3.763, 7.973, 10.461], [3.836, 11.586, 10.43], [5.63, 6.456, 11.005], [0.03, 13.595, 11.52], [-0.086, 5.787, 11.602], [-3.892, 9.607, 11.646], [-3.725, 5.981, 11.645], [3.634, 5.604, 11.824], [0.101, 2.057, 11.543], [-0.116, 9.556, 11.882], [3.96, 9.72, 12.078], [1.962, 3.585, 12.687], [-5.814, 7.826, 12.498], [1.875, 8.018, 12.701], [-1.925, 3.977, 12.83], [-1.857, 7.597, 12.809], [-1.992, 12.182, 13.025], [4.568, 7.224, 13.205], [7.197, 9.219, 13.588], [1.017, 12.732, 13.335], [2.533, 10.669, 13.562], [-0.748, 14.576, 13.582], [-4.294, 5.712, 13.788], [-3.141, 9.955, 13.724], [0.522, 5.683, 13.732], [0.027, 10.217, 14.407], [4.698, 9.249, 14.415], [-1.718, 5.722, 14.867], [1.183, 2.237, 15.135], [-6.3, 7.016, 14.903], [3.224, 4.11, 14.852], [2.613, 6.682, 15.03], [0.28, 7.619, 15.123], [4.265, 11.591, 15.218], [-4.494, 8.767, 15.176], [5.039, 5.937, 15.228], [-0.462, 12.848, 15.31], [-1.118, 3.077, 15.287], [-2.102, 8.328, 15.35], [1.956, 12.171, 15.41], [2.248, 9.436, 16.096], [-3.958, 6.404, 16.354], [6.865, 8.012, 16.059], [-2.357, 10.969, 16.178], [0.746, 4.868, 16.208], [2.661, 2.841, 16.964], [4.148, 7.569, 16.826], [-0.404, 9.066, 16.932], [-1.994, 4.462, 17.061], [1.032, 13.692, 17.092], [-5.959, 8.368, 17.016], [3.455, 5.282, 16.981], [-1.194, 6.838, 17.055], [4.939, 9.933, 16.89], [0.329, 11.392, 17.0], [1.47, 7.181, 17.826], [2.999, 11.768, 17.833], [-1.602, 13.361, 17.802], [-3.174, 8.724, 17.907], [-0.072, 2.531, 17.82], [-0.446, 5.241, 18.733], [1.1, 9.851, 18.67], [-3.547, 11.387, 18.683], [-5.132, 6.819, 18.788], [5.711, 8.344, 18.604], [1.89, 4.453, 18.692], [3.404, 9.104, 18.623], [-1.238, 10.579, 18.693], [-2.77, 6.03, 18.787], [0.274, 15.315, 18.68], [0.684, 12.538, 19.537], [-5.49, 9.495, 19.55], [-2.424, 3.303, 19.505], [3.836, 6.404, 19.434], [-0.848, 7.958, 19.577], [1.094, 6.022, 20.343], [2.638, 10.666, 20.318], [-1.995, 12.149, 20.318], [-3.548, 7.555, 20.447], [-0.504, 1.37, 20.319], [0.336, 3.683, 20.35], [1.87, 8.335, 20.315], [-2.803, 9.854, 20.406], [-4.361, 5.244, 20.385], [6.501, 6.764, 20.286], [-0.106, 10.252, 21.204], [-6.27, 7.174, 21.222], [4.575, 8.707, 21.13], [3.02, 4.073, 21.189], [-1.632, 5.624, 21.253], [-1.996, 8.338, 22.22], [-0.406, 12.94, 22.019], [2.725, 6.766, 21.933], [1.07, 2.101, 22.06], [4.174, 11.452, 22.054], [0.305, 7.612, 22.113], [1.845, 12.238, 22.123], [5.003, 5.952, 21.979], [-4.419, 9.051, 22.158], [-1.298, 2.976, 21.982], [6.896, 7.894, 22.804], [0.738, 4.89, 22.87], [-3.966, 6.391, 22.927], [2.253, 9.535, 22.785], [-2.457, 10.973, 22.894]]}}], "notes_on_the_results": {"notes": ["in cells 1 and 2 the two interfaces together are rich in the semiconductor's anions, as the search could choose among a face's endings and add atoms; a real contact with fewer to draw on could have another barrier", "in all of its cells the two crystals have mixed, so the interface isn't abrupt: the barrier there is that of the mixed layer found, and not of the contact's own crystal and face, and the interface energy includes the heat of that reaction, as far as this thin cell and short search let it go", "the search could add or remove atoms at the chemical potentials given, as if from a reservoir, and the interface energy includes what that gained; had the two crystals been their only source, with pure elements left over, the same cells would give 1.30 J/m², or less if those elements reacted in turn"]}, "run_times": ["structure search with the learned potential PET-MAD, 2 runs (260 to 264 atoms): 1,592 to 1,617 s each on 16 vCPUs (AMD EPYC).", "r²SCAN relaxation in our DFT code, 2 runs (260 to 264 atoms): 266 to 312 s each on 60 vCPUs (AMD EPYC).", "r²SCAN single point in our DFT code (264 atoms): 374 s on 60 vCPUs (AMD EPYC).", "r²SCAN single point in our DFT code (260 atoms): 122 s on 60 vCPUs (Intel Xeon)."]}